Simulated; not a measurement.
{"formula": "Cu10Sn3", "space_group": "P6_3/m", "property": "optical response and colour of a metal", "method": {"name": "r²SCAN", "program": "dft", "known_error": "In our tests on 21 metals, its reflectance near 633 nm missed the measured one by 4 percentage points in the median, but by 19 to 28 in copper, TiN and AuAl₂, and in an earlier test by 38 in VN."}, "notes": ["The spectrum is that of independent particles, without local fields or spin–orbit coupling. The free electrons' damping isn't calculated, but taken as 0.1 eV. The transitions between bands are smeared by 0.1 eV, and their lifetimes, which would smooth peaks and dips, are left out.", "A reflectance is a flat surface's at normal incidence, and the colour is that of its mirror reflection in daylight. They and ε are means over polarisations. The film is free-standing and has that mean ε, and the sunlight is AM1.5G. The sphere is far smaller than the wavelength, and a value for a range is a mean over photon energy. The dip is the lowest clear local minimum from 390 to 750 nm, and its place is only rough.", "r²SCAN puts the filled d bands of Cu too high, so any transitions from them begin too low, in a true metal by some tenths of an eV.", "The lowest plasmon is taken as the first energy at which ε₁ rises through zero with an ε₂ under 2, or under 5 if that zero is sharp. The strongest peak of energy loss can lie far higher. Over 8 eV ε₁ often grazes zero, so the plasmon can be many eV wide, and another zero could have counted. Its energy hasn't been tested against measurement.", "The remaining notes are on the crystal's structure and ground state.", "A measured crystal that otherwise matches it is reported with a distortion to a lower symmetry, which the calculated one lacks.", "r²SCAN puts grey tin, the reference for Sn, about 0.1 eV per atom too far below white tin, the metal (against the real difference in Mehl et al., arXiv:2010.07168). So a metal's formation energy can be about 0.1 eV too high for each Sn atom, as our fit to measured intermetallics also finds, with a wide scatter. That changes its energy above the hull only where elemental Sn is a competing phase."], "structure": {"cell": {"a": 7.275, "c": 7.867}, "sites": [["Cu", "2b", 0, 0, 0], ["Cu", "2c", "1/3", "2/3", 0.25], ["Cu", "4f", "1/3", "2/3", 0.5768], ["Cu", "12i", 0.0277, 0.3571, 0.0837], ["Sn", "6h", 0.3173, 0.2948, 0.25]], "relaxed_in": "r²SCAN", "starting_structure": "a measured one from the Crystallography Open Database"}, "values": {"unscreened_plasma_energy_of_free_electrons_eV": 6.09, "least_unscreened_plasma_energy_over_polarisations_eV": 5.69, "polarisation_of_plasmon_and_onset": "none, as they are those of the mean ε", "lowest_plasmon_eV": 13.7, "interband_onset_eV": null, "reflectance_percent": {"450 nm": 57, "550 nm": 61, "633 nm": 71, "650 nm": 71}, "permittivity_at_633_nm": {"ε1": -16, "ε2": 21}, "dip_in_reflectance": {"wavelength_nm": 500, "reflectance_percent": 55}, "interband_ε2": {"0.5 eV": 68, "0.75 eV": 25, "1 eV": 15, "1.25 eV": 24, "1.5 eV": 36, "2 eV": 19, "3 eV": 14, "5 eV": 7.1}, "plasmonic_quality_−ε1/ε2_at_633_nm": 0.77, "colour_CIELAB": {"L*": 83, "a*": 6, "b*": 5, "C*": 8}, "sunlight_absorbed_by_an_opaque_piece_percent": 32, "daylight_through_a_10_nm_film_percent": 26, "width_of_hyperbolic_range_eV": 0.0, "absorption_of_a_small_sphere_in_water_um2_per_um3": {"400 to 700 nm": 15, "700 to 1350 nm": 4.3}, "mean_interband_ε2_from_800_to_2500_nm": 28}, "ground_state": {"method": "r²SCAN", "program": "dft", "energy_above_hull_meV_per_atom": 31, "magnetic_order": "none"}, "notes_on_the_results": {"notes": ["The DFT code found the electrons' ground state again for the spectrum, with its own PAW datasets, at the structure that an earlier build had relaxed. The spectrum's ε₁ includes, at each photon energy, the part from the empty bands above those that are summed, and from the atoms' cores where their datasets allow that.", "The free electrons' plasma energy is 6.09 eV (6.3 across c and 5.7 along c). The mean ε₁ first rises through zero at 1.31 eV, but with an ε₂ of 30 that is too damped to count as a plasmon. The lowest zero that is sharp, or has little loss, is the plasmon at 13.70 eV.", "Up to 8 eV, the mean ε₂ of the transitions between bands has a local peak of 36 at 1.6 eV. It is already over 1 at 0.3 eV, the lowest energy that is looked at, so no onset is given. A clear window, in which it stays under 1 just above the plasmon, is looked for only where the plasmon lies under 5 eV.", "At 633 nm, depending on the polarisation, it reflects 68% across c and 76% along c, a contrast of 8 points.", "The absorption of a small sphere of it in water has no strong, clear peak between 0.5 and 5 eV, but rises to 71 μm² per μm³ by 5 eV. The sphere's plasmon needs ε₁ near −3.5 and a small ε₂.", "From 1.05 eV to 1.49 eV, ε₁ is negative for one polarisation and positive for another. But to count as hyperbolic it has to be larger in size than ε₂ in both, and no such range is 0.05 eV wide. Within that stretch it comes nearest at 1.20 eV, where ε is −17 + 18i across c and 20 + 30i along c.", "The remaining notes are on the crystal's structure and ground state.", "The crystal's relaxation began in space group P6_3 with 26 atoms in the primitive cell, and ended within 0.03 Å of the higher symmetry of space group P6_3/m."]}, "run_times": {"this_property": ["r²SCAN single point with independent-particle optics (26 atoms, 6×6×6 k-mesh, 114 empty bands, k·p interpolation between the k-points): 68 s on 16 vCPUs (Intel Xeon)."]}}